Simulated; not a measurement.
{"formula": "La5Pd2Sn", "space_group": "I4/mcm", "property": "electric field gradients and quadrupole couplings", "method": {"name": "r²SCAN", "program": "our DFT code", "known_error": "In our tests on 74 crystals, none a known magnet or with a U, 83 quadrupole couplings lay typically 10% from the measured ones, but small ones can be far off, and in four salts with nearly degenerate d orbitals Fe's Mössbauer splittings were mostly 1.6 to 3 times too large."}, "notes": ["The gradients are for atoms at rest. Vzz is the tensor's principal value of largest size. A coupling is the size of eQVzz/h, for the isotope's tabulated quadrupole moment Q (Stone, IAEA, INDC(NDS)-0833, 2021). A site's number counts its element's sites in the structure's order.", "Spin–orbit coupling is left out, which can move the gradients at and beside Sn. In our tests it moved some heavy elements' by next to nothing, and Bi's in Bi₂Se₃ by over half.", "The gradient at Pd is what is left of large parts that cancel. In our repeats of gradients over 0.3 × 10²¹ V/m² that passed our other checks, our DFT code's and VASP's sizes differed by over a quarter at 3 of 36 sites of Pd and 12 of 55 of Pt.", "The gradients are those of the magnetic state, whose order, uneven filling of the orbitals or slight distortion can give a site a gradient or an asymmetry that the structure's symmetry forbids. Where it makes a site's atoms differ, the largest is given. An NQR line leaves out the hyperfine field of that order, which would split it."], "caution": "Some of these results are doubtful; see the notes after them.", "structure": {"cell": {"a": 8.273, "c": 14.006}, "sites": [["La", "4c", 0, 0, 0], ["La", "16l", 0.1577, 0.6577, 0.1412], ["Pd", "8h", 0.3658, 0.8658, 0], ["Sn", "4a", 0, 0, 0.25]], "relaxed_in": "r²SCAN", "starting_structure": "a calculated one from the Alexandria database"}, "values": {"sites": {"La1": {"Vzz_1e21_V_per_m2": -4.13, "asymmetry": 0.0, "Vzz_axis": "along c (towards a neighbouring Sn)", "isotope": "139La", "quadrupole_coupling_size_MHz": 20.6, "highest_NQR_line_MHz": 4.41}, "La2": {"Vzz_1e21_V_per_m2": 5.54, "asymmetry": 0.85, "Vzz_axis": "at 66° to its shortest bond (to Pd)", "isotope": "139La", "quadrupole_coupling_size_MHz": 27.6, "highest_NQR_line_MHz": 5.45}, "Pd": {"Vzz_1e21_V_per_m2": -5.16, "asymmetry": 0.08, "isotope": "105Pd", "quadrupole_coupling_size_MHz": 82.3, "highest_NQR_line_MHz": 24.7}, "Sn": {"Vzz_1e21_V_per_m2": -3.53, "asymmetry": 0.0}}}, "ground_state": {"method": "r²SCAN", "program": "our DFT code", "energy_above_hull_meV_per_atom": 16, "magnetic_order": "ferromagnetic", "kind_of_order_is_decided_in_this_method": false}, "notes_on_the_results": {"notes": ["At Pd and Sn, a coarser mesh of k-points may change the gradient by up to a quarter, or by 0.04 × 10²¹ V/m² where it is small.", "Where the asymmetry is near 1, Vzz's sign and axis say little.", "The remaining notes are on the crystal's structure and ground state.", "The magnetic order is undecided, since the lowest states are too close to rank with confidence. DFT often gives a metal weak moments that the real one lacks, so this one's may not be real."]}, "run_times": {"this_property": ["Our DFT code, r²SCAN single point with electric field gradients, 2 runs (16 atoms, spin-polarised): 66 s (432 k-points) and 68 s (200 k-points) on 16 vCPUs."]}}